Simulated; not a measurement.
{"film": "amorphous InGaZnO₄ of low density (5.24 g/cm³)", "defect": "one N in place of an O", "series": "N atoms in place of O in amorphous InGaZnO₄ of low density (5.24 g/cm³), from site to site", "method": "Plane-wave PAW DFT in our DFT code, at the one k-point (¼, ¼, ¼) and at the film's own fixed lattice. r²SCAN found the structures, with the middle of a smooth cutoff at 330 eV in the searches and then at 540 eV. HSE06, DD-PBE0 and HISS are single points at those structures, at 510 eV. DD-PBE0 has 1/ε∞ = 0.307 of exact exchange, by the film's calculated ε∞, and HISS is a double range-separated hybrid. An even number of electrons was relaxed without spin, and then tested for a lower magnetic state in r²SCAN, but not in the hybrids. \"HSE06, relaxed\" is no single point, but has each structure converged again in HSE06. At each charge DFT relaxed starting structures about the site. Where a first round of those gave a form of the wanted sort, with an even number of electrons, a learned potential proposed more. The lowest form of that sort was taken, which needn't be the lowest in the cell. Where hops were searched, it then settled, step by step, into any lower minimum that it reaches with its charge kept, either over less than 0.2 eV or, if that minimum is no hop away, by a way no higher than its lowest hop. The film wasn't annealed about it. At −1 it's the ion N³⁻ at the chosen O's site, or within 2.5 Å of it. At 0 that N has one hole, and at +1 it's bonded to a neighbouring O, wherever the two then lie. A lone N with two holes, or one that is bonded to several O, wasn't searched. A single hole counts as trapped if two atoms have at least 0.45 of its spin in r²SCAN, by Hirshfeld's moments. r²SCAN tends to spread a hole, and to distort the film too little about it. It may find none where a hybrid would, and the hybrids' single points may bind one too weakly. That, or a missed form, would make the correlation energy U too low. A formation energy has the Fermi level at the same method's conduction edge, counts N from ½N₂ and O from ½O₂ at rest, and has Kumagai and Oba's correction for a charge's images. A level (q/q′) is the Fermi level at which those charges' lowest forms tie. Unless they say otherwise, levels are counted from the same method's conduction edge in the perfect cell, with its atoms at rest, so a positive one is in the band. The valence edge is that cell's highest filled level, and a level under it means that the holes would rather be in the band. Two charges' forms may lie at different places, and what is calculated from both then includes the energy of that move. The edges are from a 2×2×2 mesh through Γ. Electrons that spread over more than a quarter of the atoms are the band's, and give no value. Atoms' charges and spins, lengths and harmonic wavenumbers are r²SCAN's, the last with all but the defect's own atoms held. A free energy adds the ideal gases, those atoms' modes and an O₂'s spin states, less the chosen O's three modes for each O of the film that those atoms include or replace, and no other change in the film's vibrations or edges. To see whether the glass itself had relaxed, each of r²SCAN's forms was undone and relaxed, which can miss a gain. A form one hop away wasn't, and may include one. It's the end of a hop that was recorded, and others may end lower. In, Ga and Zn count as bonded to O, F or N within 2.65, 2.35 and 2.5 Å, and to Cl within 0.35 more. Two anions are bonded within 2.1 Å, or 2.3 with Cl. A metal's count of O leaves out an added O₂. Its bond to O is broken or made if it passes that length by 0.15 Å on both sides. Coordinates are in Å from the middle of the defect's anions, or from the O that has most of a lone hole, as are a form's distances to the chosen site and to other forms. The film's change leaves out any atom that is added or taken out, with its bonds.", "film's_making": "The film is modelled by 8 cubic, periodic and stoichiometric cells of 168 atoms, with no surface and no hydrogen of their own. A learned potential cooled each from a melt, at 10 K/ps from 1,900 to 700 K, in a swollen box that it then released, which left it less dense, with wider voids. r²SCAN relaxed the cells to zero pressure, though a cube keeps a shear stress of about 1 GPa, and aged them: it put a vacancy (neutral, and +2) or a proton at each O, or a hydride beside each metal atom, relaxed, undid that and relaxed again, and kept any form that was over 0.04 eV lower with no O–O or metal–metal bond. A wider search can still find lower ones. A sputtered or ALD film isn't made so, and its structure may differ.", "known_errors": "At 30 sites of ten such defects in three compositions, r²SCAN's search was repeated with up to twice the starts and other random shakes. Of their 55 forms, 51 kept their energy within 0.05 eV. The other four differed by 0.3 to 0.5 eV (20 to 35% of r²SCAN's mean gap), two each way, so a search can miss a lower form. In cells four times as large, relaxed again in r²SCAN at the lower cutoff and with no new search, 55 formation energies moved by 0.13 eV, and 39 levels by 0.12 (root mean squares; both about 9% of that gap). Those of charged added O, of two holes and of two trapped electrons moved by up to 0.5. At the same structures, 16 r²SCAN levels differed in VASP by 0.04 eV, and 47 formation energies by 0.08 (root mean squares; 3 and 6% of that gap). From each method's conduction edge, 27 two-electron levels of added O, and of N, F or Cl in an O's place, lay on average 0.60 eV higher in r²SCAN than in the RPA with G₀W₀'s edge, and 0.42 higher in HSE06 (20 and 14% of G₀W₀'s gap). DD-PBE0's and HISS's differed from the RPA's by 2 and 4% of it (root mean squares).", "lab_check": "No energy or level of this defect in an amorphous film was compared with a measurement, so those and their trends with composition are unchecked. In crystals, the enthalpies of making Zn₃N₂, GaN and InN from their metals' oxides and N₂, with O₂ given off, were compared with measured ones, at 298 K and with r²SCAN's harmonic modes. HSE06's were 8% too low (0.39 eV for each N; a root mean square), which misses our bar of 0.2 eV, DD-PBE0's 8%, r²SCAN's 6% and HISS's 3%. HSE06's changes between metals were off by 22% of the measured changes, within our bar of 50%. In crystalline ZnO, the (0/−1) level's depth under the conduction edge was compared with a measured optical threshold. HSE06's was 45% too shallow (0.95 eV), which misses our bar of 0.3 eV, r²SCAN's 72%, DD-PBE0's 30% and HISS's 27%, though a threshold can overstate a level's depth. There HSE06 puts most of the neutral form's hole on N, as is observed. The level's change between oxides is unchecked. HSE06's gap of amorphous InGaZnO₄ is 21% under measured ones, and DD-PBE0's and HISS's are 8 to 9% over.", "cell": {"atoms": "In24 Ga24 Zn24 O96", "side_Å": 13.34, "film's_density_g/cm³": 5.24}, "site": "cell 8, site 75 (Ga2Zn), an O that was chosen at random, apart from its cell's others", "that_O_in_the_perfect_film": {"its_metals_(and_how_many_O_each_has)": "Ga at 1.81 Å (4 O), Ga at 1.86 Å (4 O), Zn at 2.00 Å (4 O)", "Bader_charge_e": -1.32, "electron's_potential_energy_over_the_mean_at_O_eV": 0.15, "atoms_within_3.5_Å_of_it_xyz": "O 0.00 0.00 0.00; Ga 1.54 -0.17 0.94; Ga -0.56 -0.70 -1.63; Zn -1.83 0.53 0.62; O -2.35 -0.39 -1.17; O 2.55 -1.44 -0.01; O -1.85 2.42 0.14; O 1.33 -0.66 2.66; O 0.03 0.21 -3.07; O -0.22 -2.50 -1.83; O 2.79 1.22 1.13; O -2.60 -0.24 2.22"}, "cell's_gap_eV": {"r²SCAN": 1.46, "HSE06": 2.59, "DD-PBE0": 3.84, "HISS": 3.47, "HSE06, relaxed": 2.65}, "calculated_static_permittivity_in_the_correction": 10.0, "charges": [{"charge": "+1", "starting_structures": "31, of which 4 shared their charge with a band, or had no bond to hold it", "it_is": "N bonded to an O", "bonds": ["O–N at 1.585 Å"], "its_anions": [{"atom": "O", "its_metals_(and_how_many_O_each_has)": "Ga at 1.94 Å (4 O), In at 2.20 Å (5 O)", "Bader_charge_e": -0.85}, {"atom": "N", "its_metals_(and_how_many_O_each_has)": "Ga at 1.93 Å (3 O), Ga at 1.95 Å (4 O), Zn at 2.00 Å (3 O)", "Bader_charge_e": -0.97}], "from_the_chosen_site_Å": 1.07, "film's_change": {"furthest_move": "O by 2.81 Å", "move_over_0.5_Å": "12 O, 2 Ga, 5 Zn and 1 In", "bonds_broken": "2 In–O, 2 Ga–O and 5 Zn–O", "bonds_made": "1 In–O, 2 Ga–O and 6 Zn–O"}, "atoms_within_3.5_Å_xyz": "O 0.31 0.66 -0.32; N -0.31 -0.66 0.32; Ga 1.63 -0.54 0.43; Ga -1.19 -1.51 -1.16; Zn -2.05 -0.27 1.23; In 0.99 0.37 -2.40; O -0.91 -0.51 -2.67; O -2.42 1.61 0.85; O 2.85 0.00 -1.15; O 2.27 0.00 2.09; O 2.11 -2.30 0.07; O -2.91 -1.20 -0.49", "its_own_atoms'_wavenumbers_cm⁻¹": [779, 594, 539, 400, 360, 243], "highest_filled_Kohn–Sham_level,_where_it's_over_the_valence_edge_and_lies_at_the_defect,_from_the_conduction_edge_eV": {"r²SCAN": -1.14, "HSE06": -2.16, "DD-PBE0": -3.38, "HISS": -3.0, "HSE06, relaxed": -2.11}, "formation_energy_eV": {"r²SCAN": 5.86, "HSE06": 6.11, "DD-PBE0": 6.73, "HISS": 6.84, "HSE06, relaxed": 6.14}, "of_which_the_images'_correction_in_r²SCAN_eV": 0.12, "to_add_for_a_free_energy_eV": {"against": "1 bar of N₂ and 0.2 bar of O₂"}}, {"charge": "0", "starting_structures": "6, of which 2 shared their charge with a band, or had no bond to hold it", "its_anions": [{"atom": "N", "its_metals_(and_how_many_O_each_has)": "Ga at 1.87 Å (3 O), Ga at 1.92 Å (3 O), Zn at 1.98 Å (3 O)", "Bader_charge_e": -1.15, "spin": 0.81}], "atoms_with_at_least_0.1_of_the_hole's_spin": [{"atom": "N", "its_metals_(and_how_many_O_each_has)": "Ga at 1.87 Å (3 O), Ga at 1.92 Å (3 O), Zn at 1.98 Å (3 O)", "Bader_charge_e": -1.15, "spin": 0.81, "is_the_defect's_own_atom": true}], "from_the_chosen_site_Å": 0.03, "film's_change": {"furthest_move": "O by 0.11 Å"}, "atoms_within_3.5_Å_xyz": "N 0.00 0.00 0.00; Ga 1.62 -0.12 0.92; Ga -0.57 -0.71 -1.70; Zn -1.82 0.52 0.58; O -2.37 -0.40 -1.26; O 2.61 -1.43 0.00; O -1.86 2.41 0.10; O 1.43 -0.60 2.65; O 0.03 0.20 -3.14; O -0.22 -2.51 -1.89; O 2.87 1.26 1.10; O -2.62 -0.23 2.19", "formation_energy_eV": {"r²SCAN": 4.47, "HSE06": 4.57, "DD-PBE0": 4.57, "HISS": 4.63, "HSE06, relaxed": 4.56}}, {"charge": "−1", "starting_structures": "21", "it_is": "a nitride ion", "its_anions": [{"atom": "N", "its_metals_(and_how_many_O_each_has)": "Ga at 1.79 Å (3 O), Ga at 1.84 Å (3 O), Zn at 1.90 Å (3 O)", "Bader_charge_e": -1.61}], "from_the_chosen_site_Å": 0.1, "film's_change": {"furthest_move": "O by 0.83 Å", "move_over_0.5_Å": "1 O", "bonds_made": "1 Zn–O"}, "atoms_within_3.5_Å_xyz": "N 0.00 0.00 0.00; Ga 1.58 -0.01 0.84; Ga -0.57 -0.74 -1.58; Zn -1.72 0.45 0.67; O -2.42 -0.46 -1.22; O 2.61 -1.44 0.11; O -2.04 2.36 0.19; O -0.08 0.06 -3.17; O 1.68 -0.01 2.72; O -0.32 -2.58 -1.89; O 2.96 1.30 0.89", "its_own_atoms'_wavenumbers_cm⁻¹": [898, 610, 179], "highest_filled_Kohn–Sham_level,_where_it's_over_the_valence_edge_and_lies_at_the_defect,_from_the_conduction_edge_eV": {"r²SCAN": 0.1, "HSE06": -0.71, "DD-PBE0": -1.87, "HISS": -1.41, "HSE06, relaxed": -0.79}, "formation_energy_eV": {"r²SCAN": 4.54, "HSE06": 4.4, "DD-PBE0": 3.96, "HISS": 4.31, "HSE06, relaxed": 4.36}, "of_which_the_images'_correction_in_r²SCAN_eV": 0.15, "to_add_for_a_free_energy_eV": {"against": "1 bar of N₂ and 0.2 bar of O₂"}}], "between_the_charges'_forms_in_r²SCAN_Å": {"+1 and 0": 1.1, "+1 and −1": 1.0, "0 and −1": 0.1}, "levels_from_the_conduction_edge_eV": {"(+1/−1)": {"r²SCAN": -0.66, "HSE06": -0.85, "DD-PBE0": -1.39, "HISS": -1.27, "HSE06, relaxed": -0.89}, "(+1/0)": {"r²SCAN": -1.4, "HSE06": -1.54, "DD-PBE0": -2.16, "HISS": -2.22, "HSE06, relaxed": -1.58}, "(0/−1)": {"r²SCAN": 0.07, "HSE06": -0.16, "DD-PBE0": -0.62, "HISS": -0.31, "HSE06, relaxed": -0.2}}, "those_levels_over_the_valence_edge_eV": {"(+1/−1)": {"r²SCAN": 0.8, "HSE06": 1.74, "DD-PBE0": 2.46, "HISS": 2.21, "HSE06, relaxed": 1.76}, "(+1/0)": {"r²SCAN": 0.06, "HSE06": 1.05, "DD-PBE0": 1.68, "HISS": 1.25, "HSE06, relaxed": 1.07}, "(0/−1)": {"r²SCAN": 1.53, "HSE06": 2.43, "DD-PBE0": 3.23, "HISS": 3.16, "HSE06, relaxed": 2.45}}, "correlation_energy_U,_the_second_electron's_level_less_the_first's_eV": {"r²SCAN": 1.46, "HSE06": 1.38, "DD-PBE0": 1.54, "HISS": 1.9, "HSE06, relaxed": 1.38}, "stablest_of_these_charges_at_the_conduction_edge,_before_any_hop": {"r²SCAN": "0", "HSE06": "−1", "DD-PBE0": "−1", "HISS": "−1", "HSE06, relaxed": "−1"}, "those_methods_agree_on_it": false, "formation_energy_of_this_site's_bare_vacancy,_before_any_settling_elsewhere,_by_charge_eV": {"+2": {"r²SCAN": 4.28, "HSE06": 4.6, "DD-PBE0": 5.67, "HISS": 5.54, "HSE06, relaxed": 4.68}, "0": {"r²SCAN": 3.48, "HSE06": 3.37, "DD-PBE0": 3.49, "HISS": 3.82, "HSE06, relaxed": 3.38}}, "energy_of_filling_it_from_½N₂,_with_electrons_at_the_conduction_edge_eV": {"from charge 0 to −1": {"r²SCAN": 1.05, "HSE06": 1.03, "DD-PBE0": 0.46, "HISS": 0.49, "HSE06, relaxed": 0.98}, "from charge +2 to −1": {"r²SCAN": 0.26, "HSE06": -0.19, "DD-PBE0": -1.72, "HISS": -1.22, "HSE06, relaxed": -0.32}}, "notes": ["At charge +1, the film doesn't go back once the defect is undone, but in r²SCAN stays 0.06 eV over where it began.", "At charge −1, in r²SCAN, the highest filled level lies over the conduction edge or within 0.3 eV of it, so in a larger cell the band may take its electrons."], "note_on_the_runs": "A run of rough relaxations has up to four, with the time of all and the steps of the longest.", "run_times": ["rough r²SCAN relaxations of a search, in our DFT code, 29 runs (168 atoms): 96 to 1,204 s each on 4 vCPUs (AMD EPYC, Intel Xeon).", "relaxations with a learned potential, and not DFT, 2 runs (168 atoms): 5 to 6 s each on one shared H100.", "r²SCAN relaxation and single point, in our DFT code, 5 runs (168 atoms): 219 to 576 s each on 8 vCPUs (AMD EPYC, Intel Xeon).", "single points in HSE06, DD-PBE0, HISS, with the search for lower states, in our DFT code, 3 runs (168 atoms): 45 to 139 s each on one H100.", "HSE06 relaxation and single point, in our DFT code, 3 runs (168 atoms): 25 to 51 s each on one H100.", "r²SCAN force constants by finite differences, in our DFT code, 3 runs (168 atoms): 217 to 374 s each on 8 vCPUs (AMD EPYC).", "the molecule N₂ in each method, with its modes, in our DFT code (2 atoms): 323 s on 8 vCPUs (Intel Xeon).", "the molecule O₂ in each method, in our DFT code (2 atoms): 46 s on one H200.", "rough r²SCAN relaxations of a search, in our DFT code (168 atoms): 48 s on 8 vCPUs (AMD EPYC).", "single points in HSE06, DD-PBE0, HISS, with the search for lower states, in our DFT code (168 atoms): 45 s on one H200.", "HSE06 relaxation and single point, in our DFT code (168 atoms): 22 s on one H200.", "single points in r²SCAN, HSE06, DD-PBE0, HISS, with the search for lower states, in our DFT code (168 atoms): 135 s on one H200.", "single points in HSE06, with the search for lower states, in our DFT code (168 atoms): 37 s on one H200."]}